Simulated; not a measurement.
{"formula": "Fe6AlB2", "space_group": "Immm", "property": "Bader charges", "method": {"name": "r²SCAN, with Bader's analysis of the density", "program": "our DFT code", "known_error": "In our tests on over 100 crystals, our DFT code's and VASP's mean charges of an element differed by 0.01 e in the median, and by about 0.3 e at most, in perchlorates, where our DFT code's match a calculation with all the electrons."}, "notes": ["Sites are numbered by element in the order of the structure's list, and are given only where an element's atoms differ by 0.05 e or more.", "A Bader charge is not an oxidation state: in a salt it's usually smaller, and in an alloy it also counts how the atoms share the space.", "Our own script averages the atoms' charges, and gives any maximum of the density on a bond between two like atoms of a non-metal or metalloid to those atoms.", "Electrons between the atoms, as in an electride, count as an atom's unless the density has a maximum there.", "The remaining notes are on the crystal's structure and ground state.", "r²SCAN puts the magnetic metals Cr, Fe and Co too low in energy beside many of their compounds, so one that has been made can seem unstable, most of all where that element is among its competing phases.", "r²SCAN can give a metal moments that are too large, or that the real one lacks, and can choose the wrong order."], "values": {"mean_charges_e": {"Fe": -0.01, "Al": 1.68, "B": -0.8}, "charges_of_unlike_sites_e": {"Fe1": -0.07, "Fe2": 0.1, "Fe3": -0.07, "Al1": 1.61, "Al2": 1.75, "B1": -0.85, "B2": -0.74}, "mean_basin_volumes_Å3": {"Fe": 11.6, "Al": 6.2, "B": 8.5}}, "structure": {"cell": {"a": 6.709, "b": 7.091, "c": 7.815}, "sites": [["Fe", "8l", 0, 0.2197, 0.2476], ["Fe", "8m", 0.2996, 0, 0.3184], ["Fe", "8n", 0.2916, 0.2004, 0], ["Al", "2a", 0, 0, 0], ["Al", "2c", 0.5, 0.5, 0], ["B", "4g", 0, 0.36, 0], ["B", "4j", 0.5, 0, 0.1109]], "relaxed_in": "r²SCAN", "starting_structure": "a calculated one from the Alexandria database"}, "ground_state": {"method": "r²SCAN", "program": "our DFT code", "energy_above_hull_meV_per_atom": 89, "magnetic_order": "ferromagnetic"}, "run_times": {"this_property": ["Our DFT code, r²SCAN single point with Bader charges (18 atoms, 500 k-points, spin-polarised): 63 s on 16 vCPUs (AMD EPYC)."]}}